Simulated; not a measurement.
{"series": "Loss of a proton from Ce(IV) with n × chloride, at a net charge of +4 − n", "what_changes": "the number of ligands, n", "about": "These values are gathered from the members' own records, and the series may have further members that aren't given here. A pair of members is compared in the methods that have both. The methods disagree on it if two put it in opposite orders, each by more than any stated margin, and it's otherwise too close to tell if one is within that margin. Signs are counted likewise. A percentage is null where the mean size is within the margin. Agreement between methods doesn't show that they're right.", "quantities": [{"quantity": "pKa, with 12 outer waters", "methods_and_checks": ["Single points in def2-TZVPD and SMD water, with any CCSD(T) in a local approximation (DLPNO) and near its basis limit, on B3LYP-D4's structures and vibrations of the lowest forms that a learned potential proposed, at 25 °C. Any CCSD(T) has ωB97M-V's outer waters. All methods share their arrangements, which scatter by about 6 kJ/mol a solute, so small differences between members may be chance. Against 183 pKa values of complexes and oxoacids that were measured, or follow from measured constants, ωB97M-V's values with 12 outer waters were 1.6 powers of ten off on average (26% of their mean size), with a mean error of −0.3. The other methods' average misses were: PBE0-D3(BJ) 2.2, r²SCAN-D4 2.6, CCSD(T) 2.1 (on 81). Between like-charged cases that differ only in the ion or the ligand, the 1548 changes were off by 55% of their measured mean size, and 90% of the 1221 of a power of ten or more had the right sign. Within one oxidation state, the 563 changes were off by 80% of their measured mean size, and 85% of the 362 of a power of ten or more had the right sign. The check of ωB97M-V, whose marks were 2 powers of ten, 50% and 85%, was missed. "], "members": [{"member": "n = 1", "note": "[CeCl(H₂O)₇]³⁺ ⇌ [CeCl(OH)(H₂O)₆]²⁺ + H⁺.", "ωB97M-V": 0.3, "PBE0-D3(BJ)": -0.3, "r²SCAN-D4": -0.3}, {"member": "n = 2", "note": "[CeCl₂(H₂O)₆]²⁺ ⇌ [CeCl₂(OH)(H₂O)₄]⁺ + H₂O + H⁺.", "ωB97M-V": 0.1, "PBE0-D3(BJ)": -3.2, "r²SCAN-D4": -1.2}], "agreement": {"margin": 0.5, "all methods": {"on_each_member's_sign": {"agree": 0, "disagree": 0, "too_close_to_tell": 2}, "on_each_pair's_order": {"agree": 0, "disagree": 0, "too_close_to_tell": 1}}, "PBE0-D3(BJ) against ωB97M-V": {"on_each_member's_sign": {"agree": 0, "disagree": 0, "too_close_to_tell": 2}, "on_each_pair's_order": {"agree": 0, "disagree": 0, "too_close_to_tell": 1}, "mean_difference": -1.95, "mean_absolute_difference_as_percent_of_the_mean_size": null, "mean_absolute_difference_in_changes_between_members_as_percent_of_their_mean_size": null}, "r²SCAN-D4 against ωB97M-V": {"on_each_member's_sign": {"agree": 0, "disagree": 0, "too_close_to_tell": 2}, "on_each_pair's_order": {"agree": 0, "disagree": 0, "too_close_to_tell": 1}, "mean_difference": -0.95, "mean_absolute_difference_as_percent_of_the_mean_size": null, "mean_absolute_difference_in_changes_between_members_as_percent_of_their_mean_size": null}}}, {"quantity": "pKa, with no outer waters", "methods_and_checks": ["Single points in def2-TZVPD and SMD water, with any CCSD(T) in a local approximation (DLPNO) and near its basis limit, on B3LYP-D4's structures and vibrations of the lowest forms that a learned potential proposed, at 25 °C. Each species' form was chosen by ωB97M-V, allowing for outer waters, and so needn't be its lowest without them, or in another method. Against 184 pKa values of complexes and oxoacids that were measured, or follow from measured constants, ωB97M-V's values with no outer waters were 3.7 powers of ten off on average (61% of their mean size), with a mean error of −1.6. The other methods' average misses were: PBE0-D3(BJ) 3.7, r²SCAN-D4 3.6, LC-ωPBE-D3(BJ) 3.8, CCSD(T) 4.3 (on 98). Between like-charged cases that differ only in the ion or the ligand, the 1583 changes were off by 91% of their measured mean size, and 87% of the 1256 of a power of ten or more had the right sign. Within one oxidation state, the 564 changes were off by 118% of their measured mean size, and 85% of the 363 of a power of ten or more had the right sign. The check of ωB97M-V, whose marks were 2 powers of ten, 50% and 85%, was missed. "], "members": [{"member": "n = 1", "note": "[CeCl(H₂O)₇]³⁺ ⇌ [CeCl(OH)(H₂O)₆]²⁺ + H⁺.", "ωB97M-V": -9.3, "PBE0-D3(BJ)": -6.6, "r²SCAN-D4": -7.4, "LC-ωPBE-D3(BJ)": -7.6}, {"member": "n = 2", "note": "[CeCl₂(H₂O)₆]²⁺ ⇌ [CeCl₂(OH)(H₂O)₄]⁺ + H₂O + H⁺.", "ωB97M-V": -7.3, "PBE0-D3(BJ)": -5.5, "r²SCAN-D4": -4.8, "LC-ωPBE-D3(BJ)": -7.0}], "agreement": {"margin": 0.5, "all methods": {"on_each_member's_sign": {"agree": 2, "disagree": 0}, "on_each_pair's_order": {"agree": 1, "disagree": 0}}, "PBE0-D3(BJ) against ωB97M-V": {"on_each_member's_sign": {"agree": 2, "disagree": 0}, "on_each_pair's_order": {"agree": 1, "disagree": 0}, "mean_difference": 2.25, "mean_absolute_difference_as_percent_of_the_mean_size": 27.1, "mean_absolute_difference_in_changes_between_members_as_percent_of_their_mean_size": 45.0}, "r²SCAN-D4 against ωB97M-V": {"on_each_member's_sign": {"agree": 2, "disagree": 0}, "on_each_pair's_order": {"agree": 1, "disagree": 0}, "mean_difference": 2.2, "mean_absolute_difference_as_percent_of_the_mean_size": 26.5, "mean_absolute_difference_in_changes_between_members_as_percent_of_their_mean_size": 30.0}, "LC-ωPBE-D3(BJ) against ωB97M-V": {"on_each_member's_sign": {"agree": 2, "disagree": 0}, "on_each_pair's_order": {"agree": 1, "disagree": 0}, "mean_difference": 1.0, "mean_absolute_difference_as_percent_of_the_mean_size": 12.0, "mean_absolute_difference_in_changes_between_members_as_percent_of_their_mean_size": 70.0}}}]}